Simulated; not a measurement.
{"formula": "Ag2Sc2PaS6", "space_group": "C2/m", "property": "refractive index and optical absorption", "method": {"name": "r²SCAN by independent particles, moved to HSE06's gap, without excitons, local fields, phonons or spin–orbit coupling", "program": "dft", "known_error": "We have no test on magnets, and in our tests on 54 other crystals with direct gaps over 1.2 eV, it missed the refractive index measured below the gap by 3% on average."}, "notes": ["Spin–orbit coupling, which is left out, splits a partly filled f shell, and may change the gap and this spectrum markedly.", "The onsets share the error of HSE06's gap. We have no test on such magnets, and in our tests on four magnetic dioxides of actinides HSE06 missed the measured gap by 0.3 eV on average.", "The remaining notes are on the crystal's structure and ground state.", "Few compounds of Pa have been made, so a missing competing phase is likelier than usual.", "A partly filled 5f shell has several states in r²SCAN, and a calculation can end in one that is up to 0.1 eV per atom above the lowest, with another gap and another ranking of the magnetic orders.", "r²SCAN puts the filled 5f levels of protactinium too high and the empty ones too low, so the real gap may be much wider than r²SCAN's.", "r²SCAN can choose the wrong magnetic order, or give one to a crystal that really has none."], "caution": "Some of these results are doubtful; see the notes after them.", "structure": {"cell": {"a": 6.675, "b": 11.618, "c": 6.497, "beta": 98.54}, "sites": [["Ag", "4g", 0, 0.1261, 0], ["Sc", "4h", 0, 0.3361, 0.5], ["Pa", "2c", 0, 0, 0.5], ["S", "4i", 0.3118, 0, 0.2778], ["S", "8j", 0.2036, 0.1757, 0.7195]], "relaxed_in": "r²SCAN", "starting_structure": "a calculated one from the Alexandria database"}, "values": {"refractive_index_at_long_wavelengths": 2.66, "electronic_permittivity": 7.08, "refractive_index_at_589_nm": 2.3, "refractive_index_at_589_nm_by_polarisation": {"at 27° from c": 2.08, "at 19° from a": 2.38, "along b": 2.44}, "birefringence_at_long_wavelengths": 0.138, "birefringence_at_589_nm": 0.363, "abbe_number": null, "onset_of_direct_absorption_at_1_per_μm_eV": 1.66, "onset_above_band_gap_eV": 0.06, "onset_of_direct_absorption_at_10_per_μm_eV": 1.68, "direct_absorption_at_589_nm_per_μm": 3.1, "efficiency_of_an_ideal_solar_cell_0.5_μm_thick_by_direct_absorption_percent": 27.2}, "ground_state": {"method": "r²SCAN", "program": "dft", "energy_above_hull_meV_per_atom": 54, "magnetic_order": "antiferromagnetic"}, "notes_on_the_results": {"notes": ["Every transition is moved up by 1.15 eV, which makes the least direct gap 1.66 eV, as in HSE06. The band gap in HSE06 is 1.60 eV, and without phonons nothing is absorbed between the two.", "The transition across r²SCAN's least direct gap is weak: its Kane energy 2|p|²/m is 0.12 eV, as a mean over polarisations. The first transition at that point whose mean Kane energy is 1 eV or more lies 2.78 eV higher. But absorption is strong just above that gap, so the transition across the least direct gap doesn't describe the edge.", "Up to 9 eV, the mean ε₂, smoothed by 0.1 eV, has peaks of 6.1 at 1.8 eV, 8.7 at 4.5 eV and 7.5 at 6.5 eV.", "Light of 589 nm lies above the direct gap, so the index there is the real part of a complex one, which we haven't tested and which can change fast with the wavelength. The mean index rises by 0.3987 from 656 to 486 nm, for an Abbe number of 3.3, which doesn't count, since the crystal absorbs at or near those wavelengths.", "Sunlight (AM1.5G) offers 25.4 mA/cm² above the band gap of 1.60 eV, of which a film 500 nm thick on a mirror, with no reflection at its front, absorbs 22.7 by direct transitions. With only the radiative loss of a perfect absorber with that gap, a film's efficiency would be 27.2%. That is as uncertain as the absorption near the edge.", "The shift exceeds the gap that it corrects, so the strength of the absorption near the edge is uncertain. Where that absorption is strong, the index is uncertain too, even at long wavelengths. In a magnet one shift for all transitions is crude, and those within an ion's own shell, which colour many such crystals, are missing. With Pa, spin–orbit coupling could lower the edge by anything from almost nothing to about 1.2 eV, and no value from this spectrum is corrected for that. If p, d or f levels of Pa form a band edge, spin–orbit coupling mixes them, which can brighten a weak or forbidden transition, though not one that parity forbids. r²SCAN misplaces the f levels of Pa, so the transitions from or to them are unreliable.", "The remaining notes are on the crystal's structure and ground state.", "The ground state's moments on protactinium are the spins alone, without the orbital moments that spin–orbit coupling brings. The real moments on protactinium, and their order, may be quite different, or they may vanish."]}, "run_times": {"this_property": ["HSE06 single point with band energies, 2 runs (22 atoms, 18 k-points, bands at 4 k-points, spin-polarised): 7.9 to 15 min each on 16 vCPUs (Intel Xeon).", "PBEsol+U single point, 2 runs (22 atoms, 9 k-points, spin-polarised): 25 s to 5.3 min each on 4 vCPUs (Intel Xeon).", "PBEsol+U search for the lowest filling of the orbitals (22 atoms, 9 k-points, spin-polarised, light settings): 4.5 min on 4 vCPUs (Intel Xeon).", "r²SCAN single point with independent-particle optics, 2 runs (22 atoms, 96 k-points, spin-polarised): 68 s (1 k-point for the optics, 76 empty bands) and 1.9 h (137 empty bands, k·p interpolation between the k-points) on 16 vCPUs (Intel Xeon).", "Together these used 37 vCPU-hours."]}}